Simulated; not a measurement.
{"formula": "Y5Co2In2", "space_group": "P-1", "property": "Bader charges", "method": {"name": "r²SCAN, with Bader's analysis of the density", "program": "our DFT code", "known_error": "In our tests on over 100 crystals, our DFT code's and VASP's mean charges of an element differed by 0.01 e in the median, and by about 0.3 e at most, in perchlorates, where our DFT code's match a calculation with all the electrons."}, "notes": ["Sites are numbered by element in the order of the structure's list, and are given only where an element's atoms differ by 0.05 e or more.", "A Bader charge is not an oxidation state: in a salt it's usually smaller, and in an alloy it also counts how the atoms share the space.", "Our own script averages the atoms' charges, and gives any maximum of the density on a bond between two like atoms of a non-metal or metalloid to those atoms.", "Electrons between the atoms, as in an electride, count as an atom's unless the density has a maximum there.", "The remaining notes are on the crystal's structure and ground state.", "r²SCAN puts the magnetic metals Cr, Fe and Co too low in energy beside many of their compounds, so one that has been made can seem unstable, most of all where that element is among its competing phases.", "r²SCAN can give a metal moments that are too large, or that the real one lacks, and can choose the wrong order."], "structure": {"cell": {"a": 7.359, "b": 7.491, "c": 8.687, "alpha": 109.73, "beta": 90.16, "gamma": 90.44}, "sites": [["Y", "1a", 0, 0, 0], ["Y", "1e", 0.5, 0.5, 0], ["Y", "2i", 0.1732, 0.2355, 0.7777], ["Y", "2i", 0.1755, 0.4255, 0.2622], ["Y", "2i", 0.3248, 0.7352, 0.7759], ["Y", "2i", 0.3264, 0.9222, 0.262], ["Co", "2i", 0.1069, 0.6073, 0.0037], ["Co", "2i", 0.3943, 0.1072, 0.0019], ["In", "2i", 0.033, 0.8224, 0.5493], ["In", "2i", 0.4603, 0.3226, 0.5478]], "relaxed_in": "r²SCAN", "starting_structure": "a calculated one from the Alexandria database"}, "values": {"mean_charges_e": {"Y": 1.41, "Co": -1.98, "In": -1.54}, "charges_of_unlike_sites_e": {"Y1": 1.2, "Y2": 1.2, "Y3": 1.39, "Y4": 1.52, "Y5": 1.4, "Y6": 1.52}, "mean_basin_volumes_Å3": {"Y": 18.5, "Co": 27.7, "In": 38.8}}, "ground_state": {"method": "r²SCAN", "program": "our DFT code", "energy_above_hull_meV_per_atom": 124, "magnetic_order": "antiferromagnetic"}, "notes_on_the_results": {"notes": ["The remaining notes are on the crystal's structure and ground state.", "The crystal's relaxation began in space group Cmce with 18 atoms in the primitive cell, and didn't keep that symmetry."]}, "run_times": {"this_property": ["Our DFT code, r²SCAN single point with Bader charges (36 atoms, 120 k-points, spin-polarised): 8.6 min on 16 vCPUs (Intel Xeon)."]}}